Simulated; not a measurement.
{"formula": "MnP4", "space_group": "Cc", "property": "point defect", "of": {"defect": "O on P's site", "site": ["P", "4a", 0.1951, 0.2467, 0.4405]}, "method": {"name": "r²SCAN supercell at one k-point, searched from several starting structures in PBEsol, corrected for its size, and set against HSE06's band edges", "program": "VASP 6.6.1, with our DFT code for the band edges and the permittivity, our DFT code for the search for higher spins, and pydefect 0.10.1 for the correction", "known_error": "Twenty donors' levels were 0.15 eV from measured ones on average, but the seven deeper than 0.1 eV were 0.4 off and the worst 1.4; formation energies were 0.5 eV off for Schottky and Frenkel pairs, nearly all in halides, and a like calculation of neutral oxygen vacancies was 0.8 eV off."}, "notes": ["O₂ is taken as no richer than at 1000 K and 1 bar, and all else is at 0 K."], "caution": "Some of these results are doubtful; see the notes after them.", "values": {"host_band_gap_eV": 1.72, "stable_charges": [1, 0, -1], "transition_levels": [{"charges": "+1/0", "above_valence_band_eV": 0.83, "below_conduction_band_eV": 0.89}, {"charges": "0/-1", "above_valence_band_eV": 1.31, "below_conduction_band_eV": 0.41}], "formation_energy_with_fermi_level_at_valence_band_top_eV": {"+1": 1.91, "0": 2.74, "-1": 4.04}, "formation_energy_with_fermi_level_in_mid_gap_eV": 2.74, "growth_for_these_energies": {"favours_the_defect": "most", "chemical_potentials_from_elements_at_0_K_eV": {"O": -3.35, "P": -0.19}, "in_equilibrium_with": ["solid Mn₂P₂O₇", "solid Mn₃(PO₄)₂ from the Materials Project"]}, "unpaired_electrons": {"+1": 2, "0": 1, "-1": null}, "capture_of_a_carrier": {"charge_before": 1, "captures": "electron", "zero_phonon_line_eV": 0.89, "relaxation_energy_eV": 0.2, "mean_phonon_energy_meV": 43, "huang_rhys_factor": null, "classical_barrier_to_nonradiative_capture_eV": null, "emission_peak_if_radiative_eV": 0.7, "emission_width_at_300_K_eV": 0.26}}, "structure": {"cell": {"a": 5.096, "b": 10.503, "c": 10.859, "beta": 93.82}, "sites": [["Mn", "4a", 0, 0.1, 0], ["Mn", "4a", 0.2184, 0.2278, 0.2217], ["P", "4a", 0.0186, 0.1156, 0.7875], ["P", "4a", 0.0303, 0.4183, 0.7624], ["P", "4a", 0.1873, 0.4498, 0.9573], ["P", "4a", 0.1951, 0.2467, 0.4405], ["P", "4a", 0.2885, 0.0555, 0.5215], ["P", "4a", 0.3033, 0.2533, 0.021], ["P", "4a", 0.4135, 0.1199, 0.7113], ["P", "4a", 0.425, 0.4276, 0.6966]], "relaxed_in": "r²SCAN", "starting_structure": "a calculated one from the Materials Project"}, "ground_state": {"method": "r²SCAN", "program": "our DFT code", "energy_above_hull_meV_per_atom": 0, "magnetic_order": "none"}, "notes_on_the_results": {"notes": ["Charges from +1 to −1 were calculated, in a supercell of 80 atoms whose images lie 10.2 Å apart. There, at one mean-value k-point, away from Γ, VASP relaxed 13 defect structures with PBEsol, and then, with r²SCAN, the best at each charge that the defect held. A relaxation stops, often at its first step in the second functional, once it is predicted to gain under 4 meV more in the first or 8 meV in the second, and that gain is counted. One that runs out of steps may have up to 50 meV left. The size correction (after Kumagai and Oba) uses a static permittivity of 20 to 23 by axis. Of three sites it is on the one that is lowest at a charge of +1, by 0.01 and 0.13 eV in PBEsol. Its other charges were started only there, and on another site its levels may differ. Of the eight sites that P has, only three were calculated.", "Aligned by the mean electrostatic potential, HSE06's valence-band top lies 0.72 eV below r²SCAN's, and its conduction-band bottom 0.25 eV above r²SCAN's, whose gap is 0.75 eV with the supercell's settings. Unless it is said below, a deep level stays put while those edges move, so its depth changes by that edge's shift.", "At a charge of +1, with two unpaired electrons and 70% of the atoms' spin on one Mn, it has 2 P at 1.73 Å, where P had 2 P at 2.23 Å and 2 Mn at 2.30 to 2.39 Å (of which 2 Mn are now 2.72 to 3.19 Å away), and lies 0.8 Å off the site. At a charge of 0, with one unpaired electron and 61% of the atoms' spin on one Mn, it has 2 P at 1.74 Å, where P had 2 P at 2.23 Å and 2 Mn at 2.30 to 2.39 Å (of which 2 Mn are now 2.73 to 3.14 Å away), and lies 0.7 Å off the site. At a charge of −1, it has 2 P at 1.72 to 1.75 Å, where P had 2 P at 2.23 Å and 2 Mn at 2.30 to 2.39 Å (of which 2 Mn are now 2.75 to 3.21 Å away), and lies 0.8 Å off the site.", "Where a closed shell's last filled and first empty orbitals lay close in energy and were at least partly localised, our DFT code relaxed it in r²SCAN both without spin and as a triplet. For the charge of +1, where they lay 0.38 eV apart, the triplet was then relaxed in VASP too, and there it lies 0.24 eV lower than the closed shell, and so takes its place. For the charge of −1, where they lay 0.55 eV apart, the triplet was then relaxed in VASP too, and there it lies 0.05 eV higher than the closed shell. So the spin at −1 is unsure in r²SCAN. No state with opposed spins and no net moment was sought.", "At a charge of +1 the defect can capture an electron from the conduction-band bottom, which frees 0.89 eV. The atoms then move, and give 0.20 eV to phonons, so the emission peaks at 0.70 eV. Of that relaxation, 0.02 eV is the correction for the cell's size, mostly for the ions' polarisation beyond it. The motion and its forces are only those within the cell. By the forces that set off that motion, the phonons' mean energy is 43 meV. That makes the band 0.22 eV wide at half its height in the cold, and 0.26 eV at 300 K. The classical barrier to capture and the Huang–Rhys factor are too sensitive to the small forces that were left on the initial structure to be given. Any error in HSE06's gap passes into these energies. Stiff modes rule the phonons' mean energy, so a Huang–Rhys factor made from it would be a lower bound. In our tests in GaN, this method's emission peaks were 0.15 to 0.9 eV too low.", "Each charge's spin was chosen at a k-point that splits degenerate levels, and in PBEsol unless another came close there or a triplet was run as above, so a higher one may be the true one. Only the nearest neighbours are listed, so longer bonds may be left out.", "Another form of this crystal is 1 meV per atom lower, so this one may be unstable to a distortion that this supercell can't hold.", "The remaining notes are on the crystal's structure and ground state.", "At its size, the gap in r²SCAN is typically 20 to 40% too narrow, by our tests, and can be under half the real one."]}, "run_times": {"this_property": ["Our DFT code, r²SCAN single point (20 atoms, 40 k-points): 15 s on 4 vCPUs (Intel Xeon 6975P-C).", "Our DFT code, HSE06 single point with band energies (20 atoms, 75 k-points, bands at 4 k-points): 14 min on 16 vCPUs (Intel Xeon).", "Our DFT code, r²SCAN single point with band energies (20 atoms, 75 k-points, bands at 4 k-points): 18 s on 4 vCPUs (Intel Xeon 6975P-C).", "Our DFT code, r²SCAN DFPT Γ-point phonons, permittivity and Born charges with their ground state (20 atoms, 144 k-points, further k-points of its own for the field's response): 8 s on one H100 GPU.", "pydefect, finite-size charge corrections, 18 runs: 2 to 5 s each on 4 vCPUs, summing to 56 s.", "Our DFT code, r²SCAN relaxation of a supercell's atoms, to compare its spins, 4 runs (80 atoms, 1 k-point): from 89 s (3 steps) to 28 min (spin-polarised, 5 steps) on 4 vCPUs (Intel Xeon), summing to 59 min.", "Its runs, timed or not, include those on the perfect crystal, and any on an element, but not those behind its hull of competing phases."]}}